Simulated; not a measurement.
{"material": "amorphous Si₇₅H₁₆B₉ at 2.284 g/cm³", "family": "covalent amorphous films", "design": {"base": "Si", "second": "H", "second_percent": 16, "third": "B", "third_percent": 9, "fourth": null, "fourth_percent": 0, "packing": 101}, "nominal_atomic_percent": {"B": 9.0, "H": 16.0, "Si": 75.0}, "method": "One cell of this glass, which learned potentials quenched from the melt and DFT then relaxed. One cell's values scatter about the glass's. Springs hindered gas molecules from forming while it was hot, and where there is Si they also hinder any O from bonding to C or H. The density is an input. So fast a quench leaves far more dangling bonds than a real film has, and the composition may really crystallise or unmix. VASP then calculated the cells in r²SCAN+rVV10 at one k-point, without spin. A cell counts as relaxed if no force is over 0.15 eV/Å. A learned potential proposes how the ions follow a strain or a field, and directions in which it slides are pinned. That can leave one cell's modulus a fifth too high. The moduli are Voigt's averages, an upper bound. Neighbours are counted within 0.4 Å of the sum of their covalent radii but not across four-membered rings, and their means are over the atoms other than hydrogen. The mean bond length averages each kind of bond's median, and leaves out bonds to hydrogen. The formation energy is from the elements' crystals and molecules, whose runs had their own cutoff and k-meshes, with no correction. The electrons' responses are plain r²SCAN's. The spectrum is of independent electrons on a finer mesh, with the empty bands raised by HSE06's shift. The index is at 633 nm, from ε∞ in a finite field, with that spectrum's dispersion. A defect's absorption can pull a cell's index below √ε∞.", "check_against_measurements": {"summary": "Against measurements on deposited films, at their measured densities, this method's mean error, and its root-mean-square error in a change, were: Young's modulus 15% high and 31% (9 cases, and 4 with no value); index 31% high and 76% (10 cases, and 7 with no value); dielectric constant κ 4% low and 23% (13 cases, and 1 with no value). Over amorphous materials of all sorts, they were 1% high and 2% for 50 bond lengths, and 1% high and 13% for 53 coordination numbers. The index did no better than predicting no change. No formation energy or thermal conductivity was compared.", "properties": {"Young's modulus": {"bar": "missed, with an error in a change of 31%, against a bar of 22% and 143% for predicting no change", "least_change_taken_as_resolved": "37%"}, "dielectric constant κ": {"bar": "missed, with an error in a change of 23%, against a bar of 15% and 40% for predicting no change", "least_change_taken_as_resolved": "27%"}, "mean bond length": {"bar": "missed, with an error in a change of 2.7% among films, against a bar of 2% and 22% for predicting no change", "least_change_taken_as_resolved": "4%"}, "mean coordination number": {"bar": "missed, with an error in a change of 13% (15% among films), against a bar of 10% and 69% for predicting no change", "least_change_taken_as_resolved": "17%"}}, "failed": {"refractive index": "an error in a change of 76%, against a bar of 3.5% and 18% for predicting no change"}}, "atoms_in_the_cell": {"B": 10, "H": 18, "Si": 84}, "density_g_per_cm3": 2.284, "youngs_modulus_gpa": 105.035, "mean_coordination": 4.064, "mean_bond_length_angstrom": 2.299, "formation_energy_ev_per_atom": 0.265, "pressure_gpa": 1.036, "bulk_modulus_gpa": 75.643, "shear_modulus_gpa": 41.399, "hse06_gap_between_levels_at_gamma_ev": 0.341, "failures": ["It gave no response to a field. Its gap in r²SCAN is under 0.25 eV, which is too narrow for a finite field."], "structure_from_the_learned_potential": {"cubic_cell_side_angstrom": 12.18, "positions_angstrom": {"B": [[8.167, 9.946, 5.397], [3.928, 0.391, 6.896], [7.198, 10.807, 4.238], [4.435, 3.189, 9.086], [6.155, 10.021, 3.154], [2.596, 1.847, 4.364], [4.698, 1.863, 10.276], [5.979, 2.96, 9.856], [9.415, 10.833, 6.265], [9.036, 10.783, 4.302]], "H": [[5.743, 8.81, 7.928], [6.903, 10.332, 5.477], [4.138, 2.065, 11.311], [1.545, 9.481, 3.501], [4.604, 2.866, 7.954], [4.654, 10.986, 9.298], [3.439, 3.448, 6.219], [7.571, 1.499, 7.387], [6.592, 11.587, 7.113], [4.62, 11.084, 11.187], [10.107, 9.943, 6.696], [4.364, 0.88, 9.683], [6.922, 11.942, 4.532], [6.75, 2.678, 8.986], [4.492, 11.818, 6.142], [2.623, 3.042, 4.318], [7.689, 10.83, 10.66], [4.592, 1.366, 7.078]], "Si": [[9.604, 3.727, 9.363], [9.531, 0.459, 3.705], [7.862, 1.704, 2.559], [4.75, 9.92, 12.099], [6.581, 10.428, 1.255], [0.35, 7.661, 5.413], [8.076, 8.024, 5.986], [0.702, 9.554, 6.763], [2.884, 9.482, 7.511], [3.472, 7.852, 9.082], [2.194, 1.019, 6.123], [7.71, 5.302, 9.512], [11.283, 3.719, 4.439], [1.974, 4.282, 0.971], [1.695, 7.691, 10.669], [5.246, 5.043, 9.283], [7.852, 11.003, 7.629], [6.247, 4.667, 4.387], [6.618, 1.336, 10.904], [1.52, 11.751, 9.663], [5.206, 8.063, 10.704], [0.249, 3.274, 2.355], [2.287, 8.336, 4.113], [7.789, 2.503, 6.308], [3.943, 9.252, 5.474], [7.231, 8.756, 8.059], [11.352, 8.704, 8.297], [4.185, 5.144, 3.456], [0.014, 4.107, 6.56], [9.815, 9.491, 2.891], [3.529, 11.479, 8.465], [10.726, 9.81, 10.238], [11.302, 10.873, 1.664], [11.167, 4.24, 11.116], [6.594, 0.584, 0.941], [5.319, 5.686, 6.794], [5.686, 7.667, 5.512], [0.91, 9.615, 0.964], [1.213, 1.016, 11.479], [1.075, 2.393, 7.734], [7.521, 7.602, 10.047], [0.788, 9.841, 10.848], [2.346, 6.57, 0.56], [5.799, 5.128, 0.556], [9.407, 8.202, 11.348], [7.148, 6.796, 1.687], [0.514, 11.595, 5.611], [11.214, 0.518, 0.121], [9.896, 2.026, 5.385], [2.17, 5.975, 8.477], [4.564, 1.44, 1.67], [10.781, 2.739, 0.723], [10.289, 12.145, 10.256], [8.611, 3.368, 1.114], [2.571, 0.445, 1.085], [6.407, 2.281, 4.395], [0.211, 7.394, 1.37], [10.289, 7.273, 6.8], [8.166, 5.817, 5.157], [7.465, 4.703, 7.11], [7.222, 3.848, 11.385], [11.24, 7.585, 3.446], [4.372, 10.784, 3.637], [8.031, 12.009, 9.791], [4.19, 3.733, 1.62], [8.306, 8.84, 1.126], [11.82, 0.647, 8.603], [3.626, 7.242, 2.522], [3.5, 4.808, 5.646], [1.392, 1.337, 2.894], [5.81, 8.03, 3.171], [10.738, 5.281, 8.01], [4.363, 1.028, 3.961], [1.224, 3.385, 11.123], [11.861, 12.106, 3.481], [10.663, 6.355, 0.056], [3.063, 10.38, 1.559], [4.32, 6.033, 11.258], [2.491, 3.714, 9.202], [10.728, 0.186, 6.562], [9.107, 5.533, 1.725], [0.052, 6.716, 9.238], [1.517, 5.812, 6.26], [10.053, 5.601, 3.83]]}}, "structure_relaxed_by_dft": {"cubic_cell_side_angstrom": 12.18, "positions_angstrom": {"B": [[8.168, 9.948, 5.371], [3.908, 0.494, 6.942], [7.234, 10.814, 4.206], [4.096, 3.224, 9.228], [6.193, 10.026, 3.126], [2.625, 1.836, 4.36], [4.687, 2.028, 10.431], [5.553, 2.735, 9.066], [9.407, 10.844, 6.245], [9.103, 10.76, 4.295]], "H": [[5.706, 8.779, 7.948], [6.931, 10.347, 5.441], [4.533, 2.649, 11.457], [1.625, 9.518, 3.503], [4.524, 2.722, 8.125], [4.623, 11.096, 9.399], [3.396, 3.383, 6.293], [7.748, 1.455, 7.327], [6.552, 11.598, 7.084], [4.649, 11.082, 11.18], [10.094, 9.966, 6.741], [4.052, 1.014, 10.321], [6.983, 11.971, 4.471], [6.534, 2.52, 8.453], [4.413, 11.898, 6.153], [2.651, 3.042, 4.273], [7.518, 10.865, 10.607], [4.645, 1.441, 7.04]], "Si": [[9.58, 3.599, 9.554], [9.584, 0.423, 3.643], [7.884, 1.696, 2.553], [4.789, 9.934, 12.108], [6.641, 10.444, 1.232], [0.535, 7.674, 5.346], [7.997, 8.043, 5.94], [0.682, 9.519, 6.769], [2.877, 9.552, 7.52], [3.468, 7.921, 9.076], [2.155, 1.05, 6.13], [7.535, 5.238, 9.394], [11.317, 3.746, 4.45], [2.047, 4.23, 0.971], [1.658, 7.665, 10.676], [5.158, 5.016, 9.216], [7.826, 11.038, 7.617], [6.264, 4.665, 4.36], [6.637, 1.536, 10.863], [1.49, 11.758, 9.638], [5.204, 8.084, 10.698], [0.358, 3.276, 2.408], [2.388, 8.375, 4.105], [7.877, 2.463, 6.238], [3.998, 9.333, 5.508], [7.205, 8.776, 8.053], [11.274, 8.726, 8.287], [4.202, 5.106, 3.421], [12.048, 4.153, 6.637], [9.858, 9.434, 2.875], [3.526, 11.552, 8.503], [10.682, 9.836, 10.245], [11.348, 10.818, 1.638], [11.176, 4.212, 11.224], [6.671, 0.594, 0.871], [5.26, 5.64, 6.77], [5.612, 7.638, 5.506], [0.992, 9.585, 0.936], [1.191, 0.97, 11.496], [0.915, 2.375, 7.695], [7.5, 7.557, 10.008], [0.758, 9.856, 10.821], [2.463, 6.515, 0.534], [5.986, 4.984, 0.483], [9.391, 8.181, 11.33], [7.148, 6.733, 1.69], [0.521, 11.562, 5.623], [11.187, 0.49, 0.153], [9.975, 2.0, 5.309], [2.133, 6.037, 8.533], [4.628, 1.391, 1.662], [10.872, 2.707, 0.856], [10.206, 12.17, 10.294], [8.746, 3.401, 1.233], [2.619, 0.434, 1.053], [6.43, 2.25, 4.386], [0.254, 7.384, 1.353], [10.112, 7.239, 6.906], [8.184, 5.859, 5.136], [7.486, 4.672, 7.02], [7.582, 3.632, 11.375], [11.319, 7.577, 3.483], [4.426, 10.796, 3.634], [7.947, 12.052, 9.784], [4.281, 3.683, 1.584], [8.315, 8.8, 1.118], [11.759, 0.612, 8.626], [3.675, 7.227, 2.515], [3.44, 4.71, 5.629], [1.433, 1.301, 2.885], [5.839, 8.033, 3.154], [10.603, 5.287, 8.186], [4.397, 1.019, 3.953], [1.183, 3.344, 11.165], [11.927, 12.048, 3.468], [10.693, 6.359, 0.055], [3.114, 10.377, 1.57], [4.454, 6.01, 11.291], [2.21, 3.74, 9.141], [10.726, 0.173, 6.571], [9.168, 5.579, 1.777], [12.153, 6.741, 9.276], [1.465, 5.795, 6.311], [10.101, 5.637, 3.889]]}}, "run_times": ["melt and quenches on learned NEPs in LAMMPS, and an anneal on PET-MAD-S 1.6, 6 runs (112 atoms): 2,799 to 5,933 s each on 4 vCPUs (AMD EPYC, Intel Xeon).", "r²SCAN+rVV10 relaxation in VASP, 6 runs (112 atoms): 277 to 946 s each on 16 vCPUs (AMD EPYC, Intel Xeon).", "r²SCAN response to a field in VASP, with no result, 3 runs: 72 to 3,354 s each on 16 vCPUs (AMD EPYC, Intel Xeon).", "r²SCAN+rVV10 elastic constants in VASP, 6 runs (112 atoms): 661 to 1,033 s each on 16 vCPUs (AMD EPYC, Intel Xeon).", "HSE06 levels in VASP, 4 runs (112 atoms): 66 to 121 s each on 16 vCPUs (AMD EPYC).", "r²SCAN optical spectrum in VASP, 4 runs (112 atoms): 276 to 544 s each on 16 vCPUs (AMD EPYC, Intel Xeon).", "r²SCAN response to a field in VASP (112 atoms): 1,642 s on 16 vCPUs (AMD EPYC).", "r²SCAN+rVV10 force constants in VASP (112 atoms): 434 s on 16 vCPUs (AMD EPYC)."]}